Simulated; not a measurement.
{"material": "amorphous Si₁₆Te₈₄", "family": "selector and phase-change alloys", "design": {"base": "Te", "second": "Si", "second_percent": 16, "third": null, "third_percent": 0, "fourth": null, "fourth_percent": 0}, "nominal_atomic_percent": {"Si": 16.0, "Te": 84.0}, "method": "One cell of this glass, which learned potentials quenched from the melt and DFT then relaxed. One cell's values scatter about the glass's. The melts were cooled under a load, which was chosen to bring six trial glasses near their measured densities. So fast a quench leaves more disorder than a real glass has, and the composition may really crystallise or unmix. VASP then calculated the cells in r²SCAN+rVV10 at one k-point, without spin. A cell counts as relaxed if no force is over 0.15 eV/Å. A learned potential proposes how the ions follow a strain or a field, and directions in which it slides are pinned. That can leave one cell's modulus a fifth too high. The moduli are Voigt's averages, an upper bound. Neighbours are counted within 0.4 Å of the sum of their covalent radii but not across four-membered rings, and their means are over the atoms. The mean bond length averages each kind of bond's median. The formation energy is from the elements' crystals and molecules, whose runs had their own cutoff and k-meshes, with no correction. The electrons' responses are plain r²SCAN's. The spectrum is of independent electrons on a finer mesh, with the empty bands raised by HSE06's shift. Tauc's line is fitted where α is 100,000 to 400,000 per cm. The index is at 1550 nm, from that spectrum alone. The index leaves out the defects' absorption, below the Tauc gap or under 0.25 eV in r²SCAN. A nearly gapless cell's index can be a fifth from the others'.", "check_against_measurements": {"summary": "Against measurements on chalcogenide films and glasses, this method's mean error, and its root-mean-square error in a change, were: density 3% low and 4% (32 cases, and 1 with no value); Young's modulus 14% low and 20% (32 cases); index 7% high and 11% (18 cases); dielectric constant κ 4% high and 24% (8 cases, and 2 with no value); Tauc gap 22% low and 29% (27 cases). Over amorphous materials of all sorts, they were 1% high and 2% for 50 bond lengths, and 1% high and 13% for 53 coordination numbers. Between like materials the Tauc gap did no better than predicting no change. There were too few cases to judge dielectric constant κ. No formation energy or thermal conductivity was compared.", "properties": {"density": {"bar": "met", "least_change_taken_as_resolved": "10%"}, "Young's modulus": {"bar": "missed, with an error in a change of 20%, against a bar of 13% and 44% for predicting no change", "least_change_taken_as_resolved": "22%"}, "refractive index": {"bar": "missed, with an error in a change of 11%, against a bar of 3.5% and 22% for predicting no change", "least_change_taken_as_resolved": "13%"}, "mean bond length": {"bar": "missed, with an error in a change of 2.7% among films, against a bar of 2% and 22% for predicting no change", "least_change_taken_as_resolved": "4%"}, "mean coordination number": {"bar": "missed, with an error in a change of 13% (15% among films), against a bar of 10% and 69% for predicting no change", "least_change_taken_as_resolved": "17%"}}, "failed": {"Tauc gap, between like materials": "an error in a change of 29%, against a bar of 9% and 24% for predicting no change"}}, "atoms_in_the_cell": {"Si": 16, "Te": 84}, "density_g_per_cm3": 5.181, "youngs_modulus_gpa": 19.238, "mean_coordination": 2.52, "mean_bond_length_angstrom": 2.704, "formation_energy_ev_per_atom": 0.074, "refractive_index": 4.198, "tauc_gap_ev": 0.791, "bulk_modulus_gpa": 15.566, "shear_modulus_gpa": 7.433, "hse06_gap_between_levels_at_gamma_ev": 0.419, "failures": ["It gave no response to a field. Its gap in r²SCAN is under 0.25 eV, which is too narrow for a finite field."], "structure_from_the_learned_potential": {"cubic_cell_side_angstrom": 15.121, "positions_angstrom": {"Si": [[7.522, 11.534, 8.293], [13.708, 10.262, 8.862], [13.416, 13.572, 2.977], [7.647, 10.792, 13.371], [10.341, 13.695, 7.933], [4.76, 6.557, 6.266], [0.003, 9.027, 1.559], [14.02, 2.055, 14.455], [1.891, 9.064, 13.693], [2.915, 1.1, 9.631], [10.966, 0.632, 4.714], [5.203, 11.686, 6.017], [1.232, 14.706, 0.565], [2.782, 3.925, 4.315], [1.287, 7.002, 4.514], [1.588, 1.772, 1.369]], "Te": [[14.311, 5.781, 5.131], [4.28, 13.949, 5.414], [11.951, 7.135, 2.782], [11.97, 14.621, 1.209], [0.584, 3.42, 5.497], [5.069, 11.022, 8.473], [13.681, 11.797, 6.878], [13.321, 14.9, 5.117], [13.33, 9.725, 12.59], [7.632, 2.9, 0.156], [0.776, 13.164, 2.505], [3.146, 13.027, 10.846], [6.831, 0.153, 4.123], [12.685, 11.758, 10.686], [3.052, 1.588, 3.397], [3.216, 13.805, 14.404], [1.788, 12.459, 5.682], [14.417, 6.771, 0.703], [0.142, 9.217, 4.078], [11.64, 0.832, 11.078], [14.357, 14.653, 14.136], [13.848, 2.698, 10.333], [10.234, 6.429, 4.945], [9.021, 9.778, 9.376], [10.694, 13.39, 12.835], [10.836, 11.568, 6.632], [1.707, 0.218, 11.698], [9.992, 8.23, 1.168], [8.484, 13.467, 9.637], [3.251, 3.549, 9.25], [0.464, 4.978, 9.325], [13.763, 6.942, 10.358], [7.732, 11.834, 5.793], [10.706, 4.151, 8.64], [4.354, 12.865, 1.629], [5.362, 2.181, 13.099], [8.138, 5.481, 3.268], [9.881, 3.99, 1.647], [4.959, 4.093, 5.617], [5.686, 6.768, 8.64], [10.099, 10.804, 13.866], [12.56, 14.373, 8.94], [12.568, 2.902, 6.983], [3.948, 8.899, 12.287], [9.731, 14.51, 2.923], [8.649, 4.353, 6.847], [2.771, 3.217, 14.82], [14.419, 2.722, 1.734], [13.367, 10.721, 0.761], [5.977, 8.004, 4.567], [6.636, 13.09, 12.997], [11.238, 7.018, 13.501], [12.355, 8.179, 8.289], [5.108, 6.492, 14.253], [0.736, 6.851, 13.332], [4.132, 4.701, 11.815], [1.343, 12.76, 8.5], [0.635, 3.086, 12.846], [6.529, 9.526, 0.173], [4.051, 10.031, 4.52], [8.588, 14.479, 14.378], [6.709, 2.303, 9.062], [0.994, 9.819, 9.186], [8.492, 6.346, 13.515], [11.631, 2.659, 13.955], [9.363, 0.496, 6.668], [5.757, 4.658, 1.2], [2.441, 9.431, 0.984], [9.052, 9.619, 3.401], [7.792, 2.272, 11.612], [1.416, 0.564, 7.734], [12.38, 4.851, 12.058], [5.94, 0.057, 1.526], [2.571, 5.83, 2.679], [8.335, 7.086, 7.981], [2.402, 7.207, 6.769], [7.541, 11.433, 1.977], [6.971, 9.5, 11.284], [12.473, 11.256, 3.333], [11.325, 3.11, 4.427], [5.166, 15.039, 9.598], [2.48, 6.89, 10.697], [0.596, 11.1, 12.936], [8.147, 5.15, 11.142]]}}, "structure_relaxed_by_dft": {"cubic_cell_side_angstrom": 15.297, "positions_angstrom": {"Si": [[7.548, 11.671, 8.262], [13.793, 10.376, 8.925], [13.524, 13.646, 3.044], [7.67, 11.072, 13.362], [10.44, 13.811, 8.019], [4.71, 6.642, 6.432], [15.248, 9.138, 1.513], [14.251, 2.042, 14.615], [1.838, 9.09, 13.877], [2.94, 1.176, 9.774], [11.111, 0.613, 4.799], [5.279, 11.839, 5.863], [1.242, 14.857, 0.717], [2.748, 4.045, 4.373], [1.246, 7.205, 4.572], [1.593, 1.787, 1.426]], "Te": [[14.499, 5.898, 5.173], [4.244, 14.077, 5.231], [11.997, 6.903, 2.782], [12.151, 14.866, 1.304], [0.677, 3.647, 5.797], [5.085, 11.102, 8.303], [13.681, 11.578, 6.749], [13.426, 14.912, 5.227], [13.315, 9.315, 12.672], [7.774, 2.927, 0.255], [0.747, 13.123, 2.568], [2.975, 13.195, 10.607], [6.824, 0.125, 4.116], [12.703, 11.88, 10.727], [3.165, 1.756, 3.377], [3.137, 13.916, 14.649], [1.551, 13.007, 5.548], [14.524, 6.907, 0.629], [15.295, 9.354, 4.042], [12.013, 0.866, 11.276], [14.577, 14.813, 14.411], [14.052, 2.819, 10.454], [10.359, 6.693, 5.047], [8.924, 9.812, 9.432], [10.763, 13.658, 13.077], [10.909, 11.708, 6.633], [1.722, 0.201, 11.795], [10.136, 8.375, 1.36], [8.608, 13.496, 9.748], [3.62, 3.637, 9.626], [1.011, 4.853, 9.574], [14.054, 7.286, 10.821], [7.792, 12.199, 5.792], [10.952, 4.239, 8.597], [4.454, 12.898, 1.553], [5.421, 2.268, 13.344], [8.161, 5.515, 3.309], [9.953, 3.988, 1.796], [4.871, 4.171, 5.778], [5.68, 6.742, 8.81], [10.146, 11.024, 13.727], [12.693, 14.341, 9.126], [12.828, 2.825, 7.056], [4.029, 9.031, 12.683], [9.85, 14.765, 2.947], [8.858, 4.348, 6.834], [2.772, 3.156, 14.988], [14.607, 2.81, 1.708], [13.622, 10.932, 0.645], [6.215, 8.072, 4.92], [6.712, 13.406, 13.058], [11.31, 6.853, 14.059], [12.542, 8.199, 8.634], [5.174, 6.625, 14.667], [0.883, 6.764, 13.475], [4.433, 4.867, 12.325], [1.121, 13.173, 8.477], [0.683, 3.01, 12.932], [6.77, 9.853, 0.11], [4.452, 10.072, 4.237], [8.585, 14.586, 14.721], [6.663, 2.304, 9.231], [0.961, 10.154, 9.035], [8.525, 6.493, 13.473], [11.848, 2.621, 13.986], [9.543, 0.514, 6.792], [5.873, 4.683, 1.327], [2.385, 9.548, 0.975], [9.041, 9.692, 3.612], [7.849, 2.223, 11.767], [1.566, 0.774, 7.749], [12.574, 4.95, 12.385], [5.975, 15.277, 1.498], [2.602, 6.015, 2.787], [8.359, 7.033, 8.123], [2.414, 7.552, 6.811], [8.05, 11.623, 1.906], [6.83, 9.803, 11.27], [12.434, 11.351, 3.121], [11.597, 3.094, 4.542], [5.132, 15.193, 9.637], [2.666, 6.971, 10.947], [0.329, 10.883, 12.9], [8.411, 5.082, 11.214]]}}, "run_times": ["melt and quench on a learned NEP in LAMMPS, and an anneal on PET-MAD-S 1.6, 6 runs (100 atoms): 626 to 707 s each on 4 vCPUs (Intel Xeon).", "r²SCAN+rVV10 relaxation in VASP, 6 runs (100 atoms): 1,016 to 5,553 s each on 16 vCPUs (AMD EPYC, Intel Xeon).", "r²SCAN response to a field in VASP, with no result, 2 runs: 113 to 127 s each on 16 vCPUs (AMD EPYC, Intel Xeon).", "r²SCAN+rVV10 elastic constants in VASP, 6 runs (100 atoms): 1,193 to 2,308 s each on 16 vCPUs (AMD EPYC, Intel Xeon).", "HSE06 levels in VASP, 4 runs (100 atoms): 167 to 223 s each on 16 vCPUs (AMD EPYC, Intel Xeon).", "r²SCAN optical spectrum in VASP, 4 runs (100 atoms): 474 to 1,115 s each on 16 vCPUs (AMD EPYC, Intel Xeon).", "r²SCAN response to a field in VASP, 2 runs (100 atoms): 2,539 to 4,673 s each on 16 vCPUs (AMD EPYC).", "r²SCAN+rVV10 force constants in VASP, 2 runs (100 atoms): 799 to 900 s each on 16 vCPUs (AMD EPYC, Intel Xeon)."]}